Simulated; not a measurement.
{"formula": "Gd3Bi5O12", "space_group": "I-43m", "property": "infrared spectrum", "method": {"name": "r²SCAN, from the harmonic vibrations at Γ and the Born charges, with those charges from Berry phases, and with the electronic permittivity in HSE06", "program": "dft", "known_error": "In our tests of r²SCAN on 200 measured infrared and Raman lines of 41 crystals, half of the frequencies were within 1.6% and nine in ten within 7%, soft ones worst, but no intensity was compared with a measurement; none of those tests was on a magnet."}, "notes": ["In our tests HSE06's electronic permittivity was 5% below the measured one in MnO, and 7 to 25% below PBEsol+U's in four oxides.", "By symmetry, the optical modes are 6A1 + 9E, seen in Raman spectra alone; 17T2, seen in both Raman and infrared spectra; and 3A2 + 13T1, seen in neither.", "Only a few kinds of bond are examined in naming a mode's motion, so it may also stretch others.", "The magnetic order has less symmetry than the atoms, and the modes are averaged over its domains, so any splitting that it causes is left out.", "The lines are at their harmonic, transverse frequencies. Stability away from Γ wasn't calculated. Intensities are areas, averaged over directions and for a mole of the formula as it's written. A relative one has the largest as 100, and is null where symmetry forbids the line. Only the main shares of the kinetic energy are given.", "The values leave out spin–orbit coupling.", "The remaining notes are on the crystal's structure and ground state.", "With spin–orbit coupling a gap in r²SCAN is usually too narrow, so it needn't be nearer the real one than the gap without.", "r²SCAN can choose the wrong magnetic order, or give one to a crystal that really has none."], "caution": "The crystal's structure or ground state is in some doubt; see the notes after the results.", "structure": {"cell": {"a": 11.077}, "sites": [["Gd", "12d", 0.25, 0.5, 0], ["Bi", "8c", 0.24, 0.24, 0.24], ["Bi", "12e", 0.2811, 0, 0], ["O", "24g", 0.1048, 0.1048, 0.395], ["O", "24g", 0.1374, 0.1374, 0.6561]], "relaxed_in": "r²SCAN", "starting_structure": "a guess, made by putting other elements into a known structure and scaling its cell"}, "values": {"infrared_active_lines": 17, "strongest_line_cm-1": 400, "its_intensity_km_per_mol": 5864, "total_intensity_km_per_mol": 17883, "highest_polar_longitudinal_frequency_cm-1": 647, "lines": [{"frequency_cm-1": 54, "symmetry": "T1", "relative_intensity": null, "raman_active": false, "kinetic_energy": "Bi 63%, Gd 29%"}, {"frequency_cm-1": 60, "symmetry": "T2", "relative_intensity": 2, "raman_active": true, "kinetic_energy": "Bi 72%, Gd 18%"}, {"frequency_cm-1": 74, "symmetry": "T1", "relative_intensity": null, "raman_active": false, "kinetic_energy": "Bi 78%"}, {"frequency_cm-1": 74, "symmetry": "T2", "relative_intensity": 0, "raman_active": true, "kinetic_energy": "Bi 65%, Gd 27%"}, {"frequency_cm-1": 76, "symmetry": "T1", "relative_intensity": null, "raman_active": false, "kinetic_energy": "Gd 79%"}, {"frequency_cm-1": 86, "symmetry": "E", "relative_intensity": null, "raman_active": true, "kinetic_energy": "Bi 67%, Gd 21%"}, {"frequency_cm-1": 95, "symmetry": "T2", "relative_intensity": 0, "raman_active": true, "kinetic_energy": "Bi 82%"}, {"frequency_cm-1": 95, "symmetry": "A2", "relative_intensity": null, "raman_active": false, "kinetic_energy": "Gd 93%"}, {"frequency_cm-1": 96, "symmetry": "E", "relative_intensity": null, "raman_active": true, "kinetic_energy": "Bi 86%"}, {"frequency_cm-1": 113, "symmetry": "A1", "relative_intensity": null, "raman_active": true, "kinetic_energy": "Bi 95%"}, {"frequency_cm-1": 114, "symmetry": "T1", "relative_intensity": null, "raman_active": false, "kinetic_energy": "Bi 71%, O 16%"}, {"frequency_cm-1": 116, "symmetry": "T2", "relative_intensity": 0, "raman_active": true, "kinetic_energy": "Bi 63%, Gd 35%"}, {"frequency_cm-1": 122, "symmetry": "A1", "relative_intensity": null, "raman_active": true, "kinetic_energy": "Bi 95%"}, {"frequency_cm-1": 122, "symmetry": "T1", "relative_intensity": null, "raman_active": false, "kinetic_energy": "Gd 47%, Bi 46%"}, {"frequency_cm-1": 135, "symmetry": "T2", "relative_intensity": 3, "raman_active": true, "kinetic_energy": "Bi 51%, Gd 31%, O 18%"}, {"frequency_cm-1": 139, "symmetry": "T2", "relative_intensity": 22, "raman_active": true, "kinetic_energy": "Gd 67%, Bi 18%, O 15%"}, {"frequency_cm-1": 168, "symmetry": "T2", "relative_intensity": 0, "raman_active": true, "kinetic_energy": "Gd 49%, Bi 41%"}, {"frequency_cm-1": 175, "symmetry": "E", "relative_intensity": null, "raman_active": true, "kinetic_energy": "Gd 56%, Bi 30%"}, {"frequency_cm-1": 210, "symmetry": "T1", "relative_intensity": null, "raman_active": false, "kinetic_energy": "O 92%"}, {"frequency_cm-1": 212, "symmetry": "E", "relative_intensity": null, "raman_active": true, "kinetic_energy": "O 76%, Gd 17%"}, {"frequency_cm-1": 219, "symmetry": "T2", "relative_intensity": 65, "raman_active": true, "kinetic_energy": "O 80%"}, {"frequency_cm-1": 230, "symmetry": "T2", "relative_intensity": 10, "raman_active": true, "kinetic_energy": "O 79%"}, {"frequency_cm-1": 230, "symmetry": "T1", "relative_intensity": null, "raman_active": false, "kinetic_energy": "O 86%"}, {"frequency_cm-1": 235, "symmetry": "A2", "relative_intensity": null, "raman_active": false, "kinetic_energy": "O 96%"}, {"frequency_cm-1": 244, "symmetry": "T1", "relative_intensity": null, "raman_active": false, "kinetic_energy": "O 88%"}, {"frequency_cm-1": 257, "symmetry": "E", "relative_intensity": null, "raman_active": true, "kinetic_energy": "O 99%"}, {"frequency_cm-1": 279, "symmetry": "T2", "relative_intensity": 9, "raman_active": true, "kinetic_energy": "O 90%"}, {"frequency_cm-1": 283, "symmetry": "A1", "relative_intensity": null, "raman_active": true, "kinetic_energy": "O 99%"}, {"frequency_cm-1": 289, "symmetry": "T1", "relative_intensity": null, "raman_active": false, "kinetic_energy": "O 97%"}, {"frequency_cm-1": 303, "symmetry": "T2", "relative_intensity": 0, "raman_active": true, "kinetic_energy": "O 94%"}, {"frequency_cm-1": 334, "symmetry": "E", "relative_intensity": null, "raman_active": true, "kinetic_energy": "O 95%"}, {"frequency_cm-1": 339, "symmetry": "T2", "relative_intensity": 17, "raman_active": true, "kinetic_energy": "O 93%"}, {"frequency_cm-1": 349, "symmetry": "A1", "relative_intensity": null, "raman_active": true, "kinetic_energy": "O 98%"}, {"frequency_cm-1": 400, "symmetry": "T2", "relative_intensity": 100, "raman_active": true, "kinetic_energy": "O 96%"}, {"frequency_cm-1": 418, "symmetry": "T1", "relative_intensity": null, "raman_active": false, "kinetic_energy": "O 98%", "motion": "stretches Bi–O"}, {"frequency_cm-1": 434, "symmetry": "A2", "relative_intensity": null, "raman_active": false, "kinetic_energy": "O 97%"}, {"frequency_cm-1": 443, "symmetry": "T1", "relative_intensity": null, "raman_active": false, "kinetic_energy": "O 99%"}, {"frequency_cm-1": 496, "symmetry": "E", "relative_intensity": null, "raman_active": true, "kinetic_energy": "O 99%", "motion": "stretches Bi–O"}, {"frequency_cm-1": 508, "symmetry": "T2", "relative_intensity": 22, "raman_active": true, "kinetic_energy": "O 98%", "motion": "stretches Bi–O"}, {"frequency_cm-1": 519, "symmetry": "T1", "relative_intensity": null, "raman_active": false, "kinetic_energy": "O 98%", "motion": "stretches Bi–O"}, {"frequency_cm-1": 527, "symmetry": "T2", "relative_intensity": 47, "raman_active": true, "kinetic_energy": "O 96%", "motion": "stretches Bi–O"}, {"frequency_cm-1": 542, "symmetry": "E", "relative_intensity": null, "raman_active": true, "kinetic_energy": "O 98%", "motion": "stretches Bi–O"}, {"frequency_cm-1": 571, "symmetry": "A1", "relative_intensity": null, "raman_active": true, "kinetic_energy": "O 97%", "motion": "stretches Bi–O"}, {"frequency_cm-1": 586, "symmetry": "T2", "relative_intensity": 1, "raman_active": true, "kinetic_energy": "O 97%", "motion": "stretches Bi–O"}, {"frequency_cm-1": 588, "symmetry": "T1", "relative_intensity": null, "raman_active": false, "kinetic_energy": "O 96%", "motion": "stretches Bi–O"}, {"frequency_cm-1": 611, "symmetry": "E", "relative_intensity": null, "raman_active": true, "kinetic_energy": "O 96%", "motion": "stretches Bi–O"}, {"frequency_cm-1": 630, "symmetry": "A1", "relative_intensity": null, "raman_active": true, "kinetic_energy": "O 96%", "motion": "stretches Bi–O"}, {"frequency_cm-1": 632, "symmetry": "T2", "relative_intensity": 7, "raman_active": true, "kinetic_energy": "O 96%", "motion": "stretches Bi–O"}]}, "ground_state": {"method": "r²SCAN", "program": "dft", "energy_above_hull_meV_per_atom": 0, "magnetic_order": "ferrimagnetic", "kind_of_order_is_decided_in_this_method": false}, "notes_on_the_results": {"notes": ["The Born charges, as means over directions and each element's atoms, are 4.05 for Gd, 3.68 for Bi and −2.55 for O. A line's dipole needn't follow from the mean Born charges, since their principal values run from 1.96 to 4.90 for Bi and from −4.07 to −1.71 for O. A flat surface's strongest phonon polariton, at which the permittivity is −1, lies at 577 cm⁻¹, and most of its motion is that of lines of higher frequency than the one at 400 cm⁻¹.", "The remaining notes are on the crystal's structure and ground state.", "The magnetic order is undecided, since the lowest states are too close to rank with confidence.", "The gap depends on the order: in r²SCAN and on the same k-points, another state, with opposed spins and no net moment, has a gap that is 0.06 eV wider.", "The ground state's band edges weren't searched for again with spin–orbit coupling, so its gap with that may be too wide.", "Without spin–orbit coupling, a wide gap in r²SCAN of an oxide of Bi is typically within about 10% of the measured edge of absorption."]}, "run_times": {"this_property": ["r²SCAN finite-difference Γ-point phonons with their ground state (40 atoms, 3×3×3 k-mesh, spin-polarised): 26 min on 16 vCPUs (AMD EPYC).", "r²SCAN single point with Berry-phase polarisation, 36 runs (40 atoms, 3×3×3 k-mesh, spin-polarised): 27 to 86 s each on 16 vCPUs (AMD EPYC), summing to 34 min.", "HSE06 single point (40 atoms, 2×2×2 k-mesh, spin-polarised): 71 s on 16 vCPUs (AMD EPYC).", "HSE06 DFPT permittivity and Born charges with their ground state (40 atoms, 2×2×2 k-mesh, further k-points of its own for the field's response, spin-polarised): 8.4 min on 32 vCPUs (AMD EPYC).", "Together these used 21 vCPU-hours."]}}